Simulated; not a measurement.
{"formula": "La3S4", "space_group": "I-43d", "property": "the elastic constants, and the bulk, shear and Young's moduli", "method": {"name": "small strains, starting from the crystal as relaxed in vdW-DF2", "program": "VASP 6.6.1", "run_in": "vdW-DF2", "as_run": ["VASP strained the relaxed crystal, in vdW-DF2."], "in_general": "The cell is strained slightly along each independent direction, its atoms are relaxed, and the elastic constants are read from the stresses, in the ground state's own method and magnetic order. The moduli are Hill's means for a dense polycrystal at 0 K. They say how a perfect crystal gives at first, and nothing of when it yields or breaks. Our DFT code, VASP or ABINIT gives the forces and stresses, and our own scripts fit the constants to them. Outside our DFT code they also relax the atoms, and they correct VASP's stress for its cutoff."}, "notes": ["VASP strained the relaxed crystal, in vdW-DF2."], "caution": "Some of these results are doubtful; see the notes after them.", "structure": {"cell": {"a": 9.003}, "sites": [["La", "12a", 0.375, 0, 0.25], ["S", "16c", 0.0719, 0.0719, 0.0719]], "relaxed_in": "vdW-DF2", "starting_structure": "a measured one from the Crystallography Open Database"}, "values": {"bulk_modulus_in_GPa": 63, "shear_modulus_in_GPa": 15, "Young's_modulus_in_GPa": 42}, "notes_on_the_results": {"notes": ["Elastic constants in GPa (atoms relaxed under strains of about 2%): C₁₁ = 79.4, C₁₂ = 54.4, C₄₄ = 17.5.", "A polycrystal, by Hill's mean: bulk modulus 62.7 GPa, shear modulus 15.3 GPa, Young's modulus 42.5 GPa, Poisson's ratio 0.39.", "A strain moves atoms by up to 0.12 Å, so a constant may depend on the strain's size."]}, "run_times": {"this_calculation": ["The learned potential PET-OMat, finite-difference Hessian to precondition DFT's relaxation, 3 runs (14 atoms): 10 to 14 s each on 4 vCPUs, summing to 34 s.", "VASP, vdW-DF2 relaxation in a fixed cell for the elastic constants, 3 runs (14 atoms, 8×8×8 k-mesh): from 8.7 min (3 steps) to 77 min (8 steps) on 16 vCPUs (AMD EPYC), summing to 2.2 h.", "VASP, vdW-DF2 single point for the elastic constants (14 atoms, 8×8×8 k-mesh): 5.0 min on 16 vCPUs (AMD EPYC).", "Together these used 37 vCPU-hours."]}}